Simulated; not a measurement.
{"title": "Diffusion of B through RhAl, as an interstitial", "series": ["B in intermetallic compounds, between the sites", "Light impurities in RhAl, between the sites"], "method": "Plane-wave PAW DFT in VASP 6.6.1, in a neutral periodic cell of the ideal crystal, of fixed size, with no spin–orbit coupling. The supercells have no spin, though PBEsol tested the guest's main structures for a moment. The learned potentials PET-OMat-S 1.0 and PET-MAD-S 1.6 proposed structures and shaped the optimiser's steps, and give none of the values. r²SCAN relaxed them with quicker settings: a coarse 2×2×2 k-mesh, a smearing of 0.2 eV, a cutoff of 400 eV, and softer PAW datasets, some with fewer semicore shells. Those also gave the guest's force constants, by central differences with the host held still. Its final energies are single points at 500 eV, with the recommended or harder datasets, on a 5×5×5 mesh in the coarse mesh's density (Harris's energy), extrapolated from a smearing of 0.1 eV to none. For those each structure was given any symmetry that it had within 0.1 Å, and stretched to those datasets' lattice, which was relaxed at 800 eV. r²SCAN+rVV10, PBEsol and RPBE gave single points at those structures on the coarse mesh, stretched to each one's own lattice (for r²SCAN+rVV10 only to first order, by the pressure), and take r²SCAN's correction for the mesh and its force constants. Each relaxed its own gases and elements.", "search": "Between them the potentials found 7 forms and tried 47 paths. r²SCAN's runs on those that could matter numbered 3 for single points, 1 for relaxations and 1 for searches for saddles. Each new saddle that converged was followed down to its ends. Twenty random cases were searched again, harder and from another seed but with the same potentials. They gave no path that was over 0.02 eV (1%) lower. The guest may push out a host atom that stays near, but the crystal has no other defect. In a real film, grain boundaries are often much faster than the lattice.", "definitions": "A migration barrier is the highest saddle of the lowest path found on which the guest can travel without end in those directions, over its lowest form. Directions are on the conventional cell's three axes. The diffusivity is a lone interstitial's, from harmonic transition-state theory for each hop found, summed over the crystal's network of them. It counts only the guest's own vibrations, and leaves out the host's, tunnelling, recrossing, expansion, melting and changes of phase. The theory fails where a barrier is under a few kT, and an error of 0.1 eV is 0.75 decades at 400 °C. The activation energy and D₀ are those of the tangent to ln D against 1/kT. The permeability is the interstitials' steady flux times a film's thickness, with 1 bar of each named gas on one side and no guest on the other. It assumes a dilute solution, surfaces in equilibrium with the gases, and that no compound of the guest forms, so under a reactive gas it's only a coefficient, to be scaled down to the guest's real activity. A relaxation volume is the defect's swelling of the crystal at a fixed shape: the rise in the cell's pressure times its volume, over the bulk modulus for an even scaling of the perfect crystal. A free crystal's can differ much where the crystal is anisotropic or its atoms shift under pressure, and a small one even in sign. The strain energy is roughly what the even swelling would release, and hasn't been taken off.", "known_errors": "The main method was set against measurements of B, C, N or O in compounds: 1 of its activation energies was off by 8% (0.17 eV too high). That had too few cases for a verdict. Any other quantity here is unchecked. In tests, a still finer mesh moved barriers by up to 0.04 eV (3%) in eight cases, harder datasets at 600 eV by up to 0.01 eV (1%) in six, and a self-consistent density by as much in five. The fine mesh's own correction can be 0.2 eV (about 10%), so the path that the coarse one chose may not be quite the lowest. The cell's size wasn't tested. Relaxation volumes come from the coarse mesh, and were up to 12% off for five interstitials, and probably about 20% for copper's vacancy, though one doubtful test gave 50%. A hop that seemed to lie well under the highest had only one single point, which can miss its top.", "host": {"name": "RhAl", "structure": "CsCl type", "space_group": "Pm-3m (221)", "r²SCAN lattice constants, Å": [2.979, 2.979, 2.979], "r²SCAN bulk modulus, under a uniform stretch with no relaxation, GPa": 214, "supercell": "108 sites, about 13 Å or more from their images", "formation energy, eV per atom": {"r²SCAN": -1.17, "r²SCAN+rVV10": -1.16, "PBEsol": -1.09, "RPBE": -1.07}, "r²SCAN mean Bader charges, e": {"Rh": -2.08, "Al": 2.08}}, "traps": "In r²SCAN, the Al vacancy binds this guest by 2.84 eV. In r²SCAN, the Rh vacancy binds this guest by 1.41 eV. With vacancies in equilibrium, r²SCAN has at most about 10^-7 of the guests as interstitials at 400 °C. So a measured diffusivity would be that much lower, unless the guest moves faster with vacancies, which wasn't calculated. Such traps lower the effective diffusivity, but not the steady permeation by interstitials.", "values": {"migration barrier in all three dimensions, eV": {"static": {"r²SCAN": 0.72, "r²SCAN+rVV10": 0.72, "PBEsol": 0.58, "RPBE": 0.6}, "with zero-point energies": {"r²SCAN": 0.69, "r²SCAN+rVV10": 0.68, "PBEsol": 0.55, "RPBE": 0.57}}, "agreement": "r²SCAN, r²SCAN+rVV10, PBEsol and RPBE put the lowest static barrier from 0.58 to 0.72 eV, a spread of 19% of r²SCAN's value.", "diffusivity": {"log₁₀ D, with D in m²/s": {"100 °C": {"r²SCAN": -16.0, "r²SCAN+rVV10": -15.9, "PBEsol": -14.1, "RPBE": -14.4}, "400 °C": {"r²SCAN": -11.7, "r²SCAN+rVV10": -11.7, "PBEsol": -10.7, "RPBE": -10.8}, "800 °C": {"r²SCAN": -9.7, "r²SCAN+rVV10": -9.7, "PBEsol": -9.1, "RPBE": -9.2}}, "activation energy at 400 °C, eV": {"r²SCAN": 0.71, "r²SCAN+rVV10": 0.71, "PBEsol": 0.57, "RPBE": 0.59}, "log₁₀ D₀ at 400 °C, with D₀ in m²/s": {"r²SCAN": -6.4, "r²SCAN+rVV10": -6.4, "PBEsol": -6.4, "RPBE": -6.4}}, "log₁₀ of the permeability, in atoms m⁻¹ s⁻¹": {"under B₂H₆ and H₂": {"100 °C": {"r²SCAN": -35.5, "r²SCAN+rVV10": -35.1, "PBEsol": -30.6, "RPBE": -28.1}, "400 °C": {"r²SCAN": -7.3, "r²SCAN+rVV10": -7.1, "PBEsol": -4.6, "RPBE": -3.2}, "800 °C": {"r²SCAN": 5.9, "r²SCAN+rVV10": 6.0, "PBEsol": 7.5, "RPBE": 8.4}}}}, "the lowest form, in r²SCAN": {"form": "The guest lies 1.49 Å from the nearest site, which is one of Rh.", "guest's nearest atoms' distances, Å": {"Rh": [1.85, 1.85], "Al": [2.2, 2.2, 2.2, 2.2]}, "guest's Bader charge, e": -0.76, "guest's Bader volume, Å³": 10.1, "quanta of the guest's vibrations, meV": [61, 61, 126], "relaxation volume, Å³": 14.0, "strain energy of the fixed cell, eV": 0.09, "atoms around the guest (x y z from it, Å)": "Rh 0.00 0.00 1.85; Rh 0.00 0.00 -1.85; Al -1.56 -1.56 0.00; Al 1.56 1.56 0.00; Al -1.56 1.56 0.00; Al 1.56 -1.56 0.00; Rh -2.95 0.00 -1.52; Rh 0.00 -2.95 -1.52; Rh -2.95 0.00 1.52; Rh 0.00 -2.95 1.52; Rh 0.00 2.95 -1.52; Rh 2.95 0.00 -1.52; Rh 0.00 2.95 1.52; Rh 2.95 0.00 1.52"}, "the highest saddle for travel in all three dimensions, in r²SCAN": {"on a hop in which": "the guest moves 1.49 Å", "form": "The guest lies 1.55 Å from the nearest site, which is one of Al.", "guest's nearest atoms' distances, Å": {"Al": [1.96, 1.96], "Rh": [2.03, 2.03, 2.32, 2.32]}, "guest's Bader charge, e": -1.08, "guest's Bader volume, Å³": 10.2, "quanta of the guest's vibrations across the path, meV": [78, 99], "relaxation volume, Å³": 13.6, "strain energy of the fixed cell, eV": 0.09, "atoms around the guest (x y z from it, Å)": "Al -0.49 0.00 -1.90; Al -0.49 0.00 1.90; Rh 1.08 1.71 0.00; Rh 1.08 -1.71 0.00; Rh -1.81 -1.46 0.00; Rh -1.81 1.46 0.00; Al 2.48 0.00 -1.46; Al 2.48 0.00 1.46; Al -0.42 -3.03 1.52; Al -0.42 3.03 -1.52; Al -0.42 3.03 1.52; Al -0.42 -3.03 -1.52"}, "path": {"about": "These hops can be repeated without end, with any steps between forms that differ by under 0.35 Å, which are taken to have no barrier and aren't listed. Energies here are r²SCAN's with the quicker settings, which can be 0.1 eV or more off, over form A, which is the lowest. A form with no energy wasn't fully relaxed in DFT, and its shape may be a learned potential's.", "forms": {"A": {"energy, eV": 0.0, "form": "The guest lies 1.49 Å from the nearest site, which is one of Rh.", "guest's nearest atoms' distances, Å": {"Rh": [1.85, 1.85], "Al": [2.2, 2.2, 2.2, 2.2]}}, "B": {"energy, eV": null, "form": "The guest lies 1.49 Å from the nearest site, which is one of Al.", "guest's nearest atoms' distances, Å": {"Al": [1.96, 1.96], "Rh": [2.08, 2.08, 2.08, 2.08]}}}, "hops": [{"from": "A", "to": "B", "in which": "the guest moves 1.49 Å", "top, eV": 0.61}, {"from": "B", "to": "A", "in which": "the guest moves 1.49 Å", "top, eV": 0.61}]}, "run_times": ["a perfect crystal, relaxed in r²SCAN in VASP, 5 runs (1 to 12 atoms): 44 to 417 s each on 32 vCPUs (AMD EPYC, Intel Xeon).", "a perfect crystal, relaxed in PBEsol in VASP, 4 runs (1 to 12 atoms): 27 to 209 s each on 32 vCPUs (AMD EPYC, Intel Xeon).", "a perfect crystal, relaxed in RPBE in VASP, 4 runs (1 to 12 atoms): 27 to 324 s each on 32 vCPUs (AMD EPYC).", "a perfect crystal, relaxed in r²SCAN+rVV10 in VASP, 4 runs (1 to 12 atoms): 52 to 400 s each on 32 vCPUs (AMD EPYC, Intel Xeon).", "a reference gas, relaxed in r²SCAN in VASP, with its vibrations, 2 runs (2 to 8 atoms): 197 to 926 s each on 16 vCPUs (AMD EPYC).", "a reference gas, relaxed in PBEsol in VASP, with its vibrations, 2 runs (2 to 8 atoms): 195 to 347 s each on 16 vCPUs (AMD EPYC).", "a reference gas, relaxed in RPBE in VASP, with its vibrations, 2 runs (2 to 8 atoms): 90 to 338 s each on 16 vCPUs (AMD EPYC).", "a reference gas, relaxed in r²SCAN+rVV10 in VASP, with its vibrations, 2 runs (2 to 8 atoms): 550 to 2,376 s each on 16 vCPUs (AMD EPYC).", "single points in r²SCAN and r²SCAN+rVV10 in VASP, with Bader charges by critic2, and r²SCAN's levels on the fine mesh, 3 runs (108 to 109 atoms): 2,044 to 4,431 s each on 32 vCPUs (AMD EPYC).", "a PBEsol single point in VASP, on the coarse mesh, 3 runs (108 to 109 atoms): 560 to 939 s each on 16 vCPUs (AMD EPYC, Intel Xeon).", "a RPBE single point in VASP, on the coarse mesh, 3 runs (108 to 109 atoms): 695 to 1,059 s each on 16 vCPUs (AMD EPYC, Intel Xeon).", "a search for forms and paths with the learned potential PET-OMat-S 1.0, which only proposes structures (109 atoms): 565 s on 8 vCPUs (AMD EPYC).", "a search for forms and paths with the learned potential PET-MAD-S 1.6, which only proposes structures (109 atoms): 821 s on 8 vCPUs (AMD EPYC).", "the choice of the next runs, with any further paths from the learned potential PET-OMat-S 1.0, 3 runs: 2 to 3 s each on 4 vCPUs (AMD EPYC).", "a r²SCAN single point in VASP, to screen a proposed structure, 3 runs (109 atoms): 442 to 508 s each on 16 vCPUs (AMD EPYC, Intel Xeon).", "a r²SCAN relaxation in VASP, with the guest's force constants (109 atoms): 1,445 s on 32 vCPUs (AMD EPYC).", "a r²SCAN search for a saddle in VASP, with the guest's force constants and a descent to its ends (109 atoms): 2,374 s on 32 vCPUs (AMD EPYC).", "PBEsol single points in VASP, with and without spin, 2 runs (109 atoms): 928 to 1,418 s each on 16 vCPUs (AMD EPYC, Intel Xeon)."]}